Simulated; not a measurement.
{"series": "Ions by the loss of H from SbH₃₋ₙ(iPr)ₙ, in the gas", "what_changes": "the number of H ligands that iPr replaces, n", "about": "These values are gathered from the members' own records, and the series may have further members that aren't given here. A pair of members is compared in the methods that have both. The methods disagree on it if two put it in opposite orders, each by more than any stated margin, and it's otherwise too close to tell if one is within that margin. Signs are counted likewise. A percentage is null where the mean size is within the margin. Agreement between methods doesn't show that they're right.", "quantities": [{"quantity": "the threshold at 0 K of dissociative attachment, with the electron on what is lost, in eV", "methods_and_checks": ["A threshold is the least energy that an electron has to bring for the parts at rest, with no barrier or resonance calculated, and a negative one means that the step gives out energy. Single points in PySCF, in a triple-zeta basis with diffuse functions (quadruple zeta for CCSD(T)), on ωB97X-D3(BJ) structures, with a shared spin–orbit shift and, unless the value is vertical, zero-point energy. A member may never have been made. Each ion has the lowest form that any start reached. Other isomers weren't searched for, and may lie lower. Thresholds of attachment aren't checked against measurements."], "members": [{"member": "e⁻ + SbH3 → SbH2 + H⁻", "ωB97M-V": 2.01, "PBE0-D3(BJ)": 2.13, "r²SCAN-D4": 2.05, "B2GP-PLYP-D3(BJ)": 2.19, "CCSD(T)": 2.05}, {"member": "e⁻ + SbH2(iPr) → SbH(iPr) + H⁻", "ωB97M-V": 2.02, "PBE0-D3(BJ)": 2.13, "r²SCAN-D4": 2.05, "B2GP-PLYP-D3(BJ)": 2.2, "CCSD(T)": 2.07}, {"member": "e⁻ + SbH(iPr)2 → Sb(iPr)2 + H⁻", "ωB97M-V": 2.06, "PBE0-D3(BJ)": 2.16, "r²SCAN-D4": 2.08, "B2GP-PLYP-D3(BJ)": 2.24, "CCSD(T)": 2.1}], "agreement": {"margin": 0.05, "all methods": {"on_each_member's_sign": {"agree": 3, "disagree": 0}, "on_each_pair's_order": {"agree": 0, "disagree": 0, "too_close_to_tell": 3}}, "PBE0-D3(BJ) against ωB97M-V": {"on_each_member's_sign": {"agree": 3, "disagree": 0}, "on_each_pair's_order": {"agree": 0, "disagree": 0, "too_close_to_tell": 3}, "mean_difference": 0.11, "mean_absolute_difference_as_percent_of_the_mean_size": 5.4, "mean_absolute_difference_in_changes_between_members_as_percent_of_their_mean_size": null}, "r²SCAN-D4 against ωB97M-V": {"on_each_member's_sign": {"agree": 3, "disagree": 0}, "on_each_pair's_order": {"agree": 0, "disagree": 0, "too_close_to_tell": 3}, "mean_difference": 0.03, "mean_absolute_difference_as_percent_of_the_mean_size": 1.5, "mean_absolute_difference_in_changes_between_members_as_percent_of_their_mean_size": null}, "B2GP-PLYP-D3(BJ) against ωB97M-V": {"on_each_member's_sign": {"agree": 3, "disagree": 0}, "on_each_pair's_order": {"agree": 0, "disagree": 0, "too_close_to_tell": 3}, "mean_difference": 0.18, "mean_absolute_difference_as_percent_of_the_mean_size": 8.9, "mean_absolute_difference_in_changes_between_members_as_percent_of_their_mean_size": null}, "CCSD(T) against ωB97M-V": {"on_each_member's_sign": {"agree": 3, "disagree": 0}, "on_each_pair's_order": {"agree": 0, "disagree": 0, "too_close_to_tell": 3}, "mean_difference": 0.0433, "mean_absolute_difference_as_percent_of_the_mean_size": 2.1, "mean_absolute_difference_in_changes_between_members_as_percent_of_their_mean_size": null}}}, {"quantity": "the threshold at 0 K of dissociative ionisation, in eV", "methods_and_checks": ["A threshold is the least energy that an electron has to bring for the parts at rest, with no barrier or resonance calculated, and a negative one means that the step gives out energy. Single points in PySCF, in a triple-zeta basis with diffuse functions (quadruple zeta for CCSD(T)), on ωB97X-D3(BJ) structures, with a shared spin–orbit shift and, unless the value is vertical, zero-point energy. A member may never have been made. Each ion has the lowest form that any start reached. Other isomers weren't searched for, and may lie lower. The check that follows covers only the members that are marked as within it. On 16 measured thresholds of dissociative ionisation (of halomethanes, three hydrides and three carbonyls), ωB97M-V is off by a mean of 0.25 eV (2.1%), which passes the limit of 3% that was set beforehand, as do its trends."], "members": [{"member": "e⁻ + SbH3 → SbH2⁺ + H + 2 e⁻", "ωB97M-V": 11.41, "PBE0-D3(BJ)": 11.45, "r²SCAN-D4": 11.6, "B2GP-PLYP-D3(BJ)": 11.31, "CCSD(T)": 11.37}, {"member": "e⁻ + SbH2(iPr) → SbH(iPr)⁺ (rearranged) + H + 2 e⁻", "note": "SbH(iPr)⁺ has 1 new Sb–C contact at a bonding distance (2.47 Å). So this value isn't comparable with an intact ion's.", "ωB97M-V": 10.38, "PBE0-D3(BJ)": 10.29, "r²SCAN-D4": 10.37, "B2GP-PLYP-D3(BJ)": 10.31, "CCSD(T)": 10.43}, {"member": "e⁻ + SbH(iPr)2 → Sb(iPr)2⁺ + H + 2 e⁻", "ωB97M-V": 9.89, "PBE0-D3(BJ)": 9.77, "r²SCAN-D4": 9.85, "B2GP-PLYP-D3(BJ)": 9.82, "CCSD(T)": 9.96}], "agreement": {"margin": 0.05, "all methods": {"on_each_member's_sign": {"agree": 3, "disagree": 0}, "on_each_pair's_order": {"agree": 3, "disagree": 0}}, "PBE0-D3(BJ) against ωB97M-V": {"on_each_member's_sign": {"agree": 3, "disagree": 0}, "on_each_pair's_order": {"agree": 3, "disagree": 0}, "mean_difference": -0.0567, "mean_absolute_difference_as_percent_of_the_mean_size": 0.8, "mean_absolute_difference_in_changes_between_members_as_percent_of_their_mean_size": 10.5}, "r²SCAN-D4 against ωB97M-V": {"on_each_member's_sign": {"agree": 3, "disagree": 0}, "on_each_pair's_order": {"agree": 3, "disagree": 0}, "mean_difference": 0.0467, "mean_absolute_difference_as_percent_of_the_mean_size": 0.8, "mean_absolute_difference_in_changes_between_members_as_percent_of_their_mean_size": 15.1}, "B2GP-PLYP-D3(BJ) against ωB97M-V": {"on_each_member's_sign": {"agree": 3, "disagree": 0}, "on_each_pair's_order": {"agree": 3, "disagree": 0}, "mean_difference": -0.08, "mean_absolute_difference_as_percent_of_the_mean_size": 0.8, "mean_absolute_difference_in_changes_between_members_as_percent_of_their_mean_size": 2.0}, "CCSD(T) against ωB97M-V": {"on_each_member's_sign": {"agree": 3, "disagree": 0}, "on_each_pair's_order": {"agree": 3, "disagree": 0}, "mean_difference": 0.0267, "mean_absolute_difference_as_percent_of_the_mean_size": 0.5, "mean_absolute_difference_in_changes_between_members_as_percent_of_their_mean_size": 7.2}}}, {"quantity": "the threshold at 0 K of dissociative attachment, with the electron on what remains, in eV", "methods_and_checks": ["A threshold is the least energy that an electron has to bring for the parts at rest, with no barrier or resonance calculated, and a negative one means that the step gives out energy. Single points in PySCF, in a triple-zeta basis with diffuse functions (quadruple zeta for CCSD(T)), on ωB97X-D3(BJ) structures, with a shared spin–orbit shift and, unless the value is vertical, zero-point energy. A member may never have been made. Each ion has the lowest form that any start reached. Other isomers weren't searched for, and may lie lower. Thresholds of attachment aren't checked against measurements."], "members": [{"member": "e⁻ + SbH3 → SbH2⁻ + H", "ωB97M-V": 1.46, "PBE0-D3(BJ)": 1.41, "r²SCAN-D4": 1.45, "B2GP-PLYP-D3(BJ)": 1.46, "CCSD(T)": 1.44}, {"member": "e⁻ + SbH2(iPr) → SbH(iPr)⁻ + H", "ωB97M-V": 1.61, "PBE0-D3(BJ)": 1.58, "r²SCAN-D4": 1.6, "B2GP-PLYP-D3(BJ)": 1.58, "CCSD(T)": 1.57}, {"member": "e⁻ + SbH(iPr)2 → Sb(iPr)2⁻ + H", "ωB97M-V": 1.75, "PBE0-D3(BJ)": 1.73, "r²SCAN-D4": 1.73, "B2GP-PLYP-D3(BJ)": 1.71, "CCSD(T)": 1.68}], "agreement": {"margin": 0.05, "all methods": {"on_each_member's_sign": {"agree": 3, "disagree": 0}, "on_each_pair's_order": {"agree": 3, "disagree": 0}}, "PBE0-D3(BJ) against ωB97M-V": {"on_each_member's_sign": {"agree": 3, "disagree": 0}, "on_each_pair's_order": {"agree": 3, "disagree": 0}, "mean_difference": -0.0333, "mean_absolute_difference_as_percent_of_the_mean_size": 2.1, "mean_absolute_difference_in_changes_between_members_as_percent_of_their_mean_size": 10.3}, "r²SCAN-D4 against ωB97M-V": {"on_each_member's_sign": {"agree": 3, "disagree": 0}, "on_each_pair's_order": {"agree": 3, "disagree": 0}, "mean_difference": -0.0133, "mean_absolute_difference_as_percent_of_the_mean_size": 0.8, "mean_absolute_difference_in_changes_between_members_as_percent_of_their_mean_size": 3.4}, "B2GP-PLYP-D3(BJ) against ωB97M-V": {"on_each_member's_sign": {"agree": 3, "disagree": 0}, "on_each_pair's_order": {"agree": 3, "disagree": 0}, "mean_difference": -0.0233, "mean_absolute_difference_as_percent_of_the_mean_size": 1.5, "mean_absolute_difference_in_changes_between_members_as_percent_of_their_mean_size": 13.8}, "CCSD(T) against ωB97M-V": {"on_each_member's_sign": {"agree": 3, "disagree": 0}, "on_each_pair's_order": {"agree": 3, "disagree": 0}, "mean_difference": -0.0433, "mean_absolute_difference_as_percent_of_the_mean_size": 2.7, "mean_absolute_difference_in_changes_between_members_as_percent_of_their_mean_size": 17.2}}}]}